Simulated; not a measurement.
{"formula": "CsSnI3", "space_group": "Pnma", "property": "the gap in a hybrid whose share of exact exchange follows the crystal's screening", "method": {"name": "a dielectric-dependent hybrid, starting from the crystal as relaxed in r²SCAN+rVV10", "program": "dft", "run_in": "DD-r²SCANH with spin–orbit coupling", "in_general": "DD-r²SCANH is r²SCAN with a share 1/ε∞ of exact exchange at every range. Elements beyond Ni bring spin–orbit coupling, except beside some lanthanides. Zero-point motion, narrowing wide gaps by up to 1 eV, is omitted. Allowing for both, over 39 solids (Riemelmoser et al., 2026, Nat. Commun. 17, 8323) its mean error was 0.1 eV for gaps under 4.5 eV and 0.4 above. HSE06 rivals it only below 2 eV. The DFT code gives the permittivity and the levels, and our own scripts find the band edges among them.", "caveats": ["This hybrid has no fitted number, but its authors chose r²SCAN as its base by agreement with measured band gaps, and this crystal may have been among those compared.", "Two forms have this group. This is the black perovskite, and the yellow form is calculated apart."]}, "values": {"band_gap_by_DD-r²SCANH_in_eV": 1.01, "excess_of_the_least_direct_gap_over_the_band_gap_by_DD-r²SCANH_in_eV": 0, "electronic_permittivity_by_r²SCAN": 6.8}, "structure": {"cell": {"a": 8.816, "b": 12.326, "c": 8.381}, "sites": [["Cs", "4c", 0.07, 0.25, 0.526], ["Sn", "4a", 0, 0, 0], ["I", "4c", 0.0018, 0.25, 0.0623], ["I", "8d", 0.1992, 0.5311, 0.3055]], "relaxed_in": "r²SCAN+rVV10", "starting_structure": "a calculated one from the Materials Project"}, "notes_on_the_results": {"notes": ["The DFT code calculated the crystal as relaxed in r²SCAN+rVV10, with no atom moved, in the dielectric-dependent hybrid DD-r²SCANH, which here is r²SCAN with 14.7% exact exchange at every range.", "That share is the inverse of the electronic permittivity, which by perturbation theory in r²SCAN is 6.80, the mean of the principal values 6.43, 6.62 and 7.35.", "Band gap in DD-r²SCANH, with spin–orbit coupling: 1.01 eV, direct, at Γ. Without the coupling the band gap is 1.35 eV. The change that the coupling makes was found on a coarser k-mesh."]}, "run_times": {"this_calculation": ["r²SCAN DFPT permittivity and Born charges with their ground state (20 atoms, 24 k-points, 180-point k-mesh for the density and further k-points of its own for the field's response): 8.3 min on 16 vCPUs (AMD EPYC).", "r²SCAN-based global hybrid single point, 2 runs (20 atoms): 47 s (4 k-points) and 81 s (12 k-points) on 32 vCPUs (AMD EPYC).", "r²SCAN-based global hybrid single point with band energies, 2 runs (20 atoms, bands at 4 k-points): 2.3 min (12 k-points) and 3.0 min (4 k-points) on 32 vCPUs (AMD EPYC).", "r²SCAN+SOC single point with band energies (20 atoms, 18 k-points, with a search for the band edges over many further k-points): 36 s on 16 vCPUs (AMD EPYC).", "r²SCAN-based global hybrid+SOC single point (20 atoms, 4 k-points): 9.2 min on 32 vCPUs (AMD EPYC).", "Together these used 11 vCPU-hours."]}}